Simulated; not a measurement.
{"formula": "Na3Al(HPO4)(PO4)(OH)", "space_group": "C2/m", "property": "band gap", "method": {"name": "HSE06, without phonons or spin–orbit coupling, but for the values that name the coupling", "program": "dft"}, "structure": {"cell": {"a": 15.23, "b": 7.046, "c": 7.018, "beta": 96.65}, "sites": [["Na", "4e", 0.25, 0.25, 0], ["Na", "4h", 0, 0.2349, 0.5], ["Na", "4i", 0.3874, 0, 0.7866], ["Al", "4f", 0.25, 0.25, 0.5], ["H", "4i", 0.0612, 0, 0.8971], ["H", "4i", 0.1916, 0, 0.6789], ["P", "4i", 0.1201, 0, 0.207], ["P", "4i", 0.3782, 0, 0.2752], ["O", "4i", 0.0264, 0, 0.2604], ["O", "4i", 0.1197, 0, 0.9791], ["O", "4i", 0.2414, 0, 0.6059], ["O", "4i", 0.3338, 0, 0.0697], ["O", "4i", 0.4781, 0, 0.2876], ["O", "8j", 0.1511, 0.321, 0.6163], ["O", "8j", 0.1715, 0.1799, 0.2733]], "relaxed_in": "r²SCAN", "starting_structure": "a calculated one from the Materials Project"}, "values": {"band_gap_eV": 6.48, "gap_type": "direct", "valence_top_at": "Γ", "conduction_bottom_at": "Γ", "least_direct_gap_eV": 6.48, "band_gap_with_spin_orbit_eV": 6.48}, "ground_state": {"method": "r²SCAN", "program": "dft", "energy_above_hull_meV_per_atom": 0, "band_gap_eV": 5.31, "magnetic_order": "none"}, "notes_on_the_results": {"notes": ["Spin–orbit coupling doesn't change the gap in r²SCAN on this structure, and so is taken not to change HSE06's."], "on_the_method": {"known_error": "In our tests on 19 crystals other than halides to which it gave over 6 eV, HSE06 missed the measured gap, mostly an edge of absorption, by 0.65 eV on average, and was usually too narrow."}}, "run_times": {"this_property": ["HSE06 single point with band energies (34 atoms, 18 k-points, bands at 5 k-points): 36 s on 16 vCPUs (AMD EPYC).", "r²SCAN+SOC single point with band energies (34 atoms, 36 k-points, with a search for the band edges over many further k-points): 26 s on 16 vCPUs (AMD EPYC).", "Together these used 17 vCPU-minutes.", "Of these, the runs added for a study of the band edges with spin–orbit coupling (methods run: r²SCAN+SOC) used 6.9 vCPU-minutes.", "A calculation may also rest on runs that weren't added for it."]}}